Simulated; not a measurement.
{"formula": "TlCu2TaS4", "space_group": "Ama2", "property": "Seebeck coefficient against doping and temperature", "of": {"carriers": "holes"}, "method": {"name": "Boltzmann equation at a constant relaxation time, on r²SCAN's bands with spin–orbit coupling", "program": "The DFT code and BoltzTraP2 26.3.1", "known_error": "In our only tests with gaps over 1 eV in r²SCAN, on three oxides and TiCoSb, whose gaps reach 2.2 eV, it fell short of all 14 measured coefficients, typically by a third. Our checks add no k-points between the lines that a note describes, so a value can occasionally be off by several times what they show, above all where many bands cross near an edge, as in a supercell."}, "notes": ["Each mass is that of one parabolic band with as many holes and the same conductivity or Seebeck coefficient.", "While one sign of carrier conducts, the coefficient depends on how the relaxation time changes with energy, and not on its length. The second set of values has scattering in proportion to the density of states, which in doped crystals missed measurements by more, nearly always falling short, and sometimes had the wrong sign.", "The highest power factor is sought among the dopings of 10¹⁷ to 10²¹ per cm³ that give the coefficient the carriers' own sign, and leave the Fermi level within 0.5 eV of the gap.", "Doping only moves the Fermi level in the static crystal's bands, which is crude at 10²¹ per cm³. Phonon drag and polarons are left out, and whether the crystal can be so doped or so heated isn't calculated.", "The remaining notes are on the crystal's structure and ground state.", "r²SCAN puts Cu's and Ag's filled d levels too high, so such a compound's gap is typically 0.6 to 1.1 eV too narrow, and can close.", "With spin–orbit coupling a gap in r²SCAN is usually too narrow, so it needn't be nearer the real one than the gap without."], "caution": "Some of these results are doubtful; see the notes after them.", "values": {"net_doping_per_cm3": [1e+18, 1e+19, 1e+20, 1e+21], "seebeck_coefficient_microvolt_per_K": {"300 K": [643, 446, 257, 89], "600 K": [731, 532, 335, 147], "900 K": [770, 572, 374, 179]}, "seebeck_coefficient_with_scattering_by_density_of_states_microvolt_per_K": {"300 K": [545, 348, 169, 66], "600 K": [668, 470, 277, 110], "900 K": [724, 527, 330, 145]}, "seebeck_coefficient_by_axis_microvolt_per_K": {"a": {"300 K": [652, 454, 264, 83], "600 K": [721, 523, 325, 129], "900 K": [752, 554, 356, 157]}, "b": {"300 K": [575, 378, 187, 28], "600 K": [668, 469, 274, 103], "900 K": [727, 532, 336, 158]}, "c": {"300 K": [621, 425, 246, 189], "600 K": [823, 626, 432, 250], "900 K": [855, 657, 459, 256]}}, "conductivity_over_relaxation_time_1e18_per_ohm_m_s": {"300 K": [0.016, 0.16, 1.5, 12], "600 K": [0.012, 0.12, 1.2, 11], "900 K": [0.01, 0.1, 1.0, 9.3]}, "conductivity_over_relaxation_time_by_axis_1e18_per_ohm_m_s": {"a": {"300 K": [0.041, 0.4, 4.0, 33], "600 K": [0.031, 0.31, 3.1, 26], "900 K": [0.024, 0.24, 2.4, 21]}, "b": {"300 K": [0.0039, 0.039, 0.33, 1.2], "600 K": [0.0017, 0.017, 0.16, 0.98], "900 K": [0.0011, 0.011, 0.11, 0.83]}, "c": {"300 K": [0.004, 0.039, 0.35, 2.7], "600 K": [0.0043, 0.043, 0.43, 5.1], "900 K": [0.0055, 0.055, 0.56, 6.2]}}, "undoped_seebeck_coefficient_microvolt_per_K": {"900 K": null}, "undoped_seebeck_coefficient_with_scattering_by_density_of_states_microvolt_per_K": {"900 K": -216}, "undoped_seebeck_coefficient_by_axis_microvolt_per_K": {"a": {"900 K": 694}, "b": {"900 K": -957}, "c": {"900 K": -349}}, "undoped_conductivity_over_relaxation_time_1e18_per_ohm_m_s": {"900 K": 0.00022}, "undoped_conductivity_over_relaxation_time_by_axis_1e18_per_ohm_m_s": {"a": {"900 K": 0.00033}, "b": {"900 K": 0.00016}, "c": {"900 K": 0.00018}}, "undoped_carriers_of_each_sign_per_cm3": {"900 K": 1.1e+16}, "fermi_level_below_the_valence_band_top_eV": {"300 K": [-0.12, -0.06, 0.0, 0.1], "600 K": [-0.31, -0.19, -0.07, 0.07], "900 K": [-0.52, -0.35, -0.16, 0.04]}, "conductivity_mass_in_electron_masses": {"300 K": [1.7, 1.8, 1.8, 2.3], "600 K": [2.3, 2.3, 2.3, 2.6], "900 K": [2.7, 2.7, 2.8, 3.0]}, "seebeck_mass_in_electron_masses": {"300 K": [3.2, 3.2, 3.3, 3.1], "600 K": [3.1, 3.1, 3.1, 3.0], "900 K": [2.8, 2.8, 2.8, 2.7]}, "highest_power_factor_over_relaxation_time_1e10_W_per_m_K2_s": {"300 K": 13, "600 K": 24, "900 K": 30}, "doping_at_that_power_factor_per_cm3": {"300 K": 4e+20, "600 K": 7e+20, "900 K": 1e+21}, "seebeck_coefficient_at_that_power_factor_microvolt_per_K": {"300 K": 160, "600 K": 174, "900 K": 182}, "gap_of_these_bands_eV": 1.72}, "structure": {"cell": {"a": 7.418, "b": 18.394, "c": 5.521}, "sites": [["Tl", "4b", 0.25, 0.1815, 0], ["Cu", "4a", 0, 0, 0.2265], ["Cu", "4b", 0.25, 0.394, 0.2084], ["Ta", "4b", 0.25, 0.3885, 0.7079], ["S", "4b", 0.25, 0.2909, 0.4539], ["S", "4b", 0.25, 0.493, 0.4715], ["S", "8c", 0, 0.106, 0.4525]], "relaxed_in": "r²SCAN", "starting_structure": "a measured one from the Crystallography Open Database"}, "ground_state": {"method": "r²SCAN", "program": "dft", "energy_above_hull_meV_per_atom": 0, "magnetic_order": "none"}, "notes_on_the_results": {"notes": ["The bands have a gap of 1.72 eV, against a gap of 1.99 eV without spin–orbit coupling.", "Within 0.3 eV of their top, the valence bands have maxima at the zone-boundary point k = (0, 1, 0) (one valley), at the zone-boundary point k = (0, 0.5, 0.5) (2 valleys, 0.04 eV lower), at a point near k = (0, 0, 0.53) (2 valleys, 0.12 eV lower) and at the zone-boundary point k = (0, 0.5, 0.5) (one valley, 0.20 eV lower). Here k is in the reciprocal axes of the conventional cell. Valleys with a barrier of under 15 meV between them count as one. Where two bands cross, the interpolation can make the crossing look like a valley.", "The sums count the calculated bands' states within 1.2 eV of the band edges, with BoltzTraP2's limit on the Fermi function's argument (fd._FD_XMAX) set to 60. For the second set, our script finds the mean squared velocity at each energy in bins of 0.005 meV, on up to eight randomly shifted k-meshes.", "BoltzTraP2 interpolated the bands from 286 k-points that symmetry leaves distinct, and misses further points near the edges by about 3 meV. The crystal's lattice planes lie up to 9.2 Å apart, so each k-point near a band edge was put on a line of 12 across the zone, at right angles to those planes. As a check, the sums were repeated with lines of half as many, and with a Fourier series that is smoother from one line to the next, each time with other random shifts. That changes the given tables of Seebeck coefficients and conductivities by 5% or less, with a coefficient's size taken as at least 86 μV/K and at most 500. Any that it changes by over 5%, or doesn't give, is null, as is an axis's coefficient wherever its conductivity is. So is any mass or power factor that rests on one, or itself changes by over 10%, or whose best doping isn't settled.", "The undoped values hang on the gap, and the coefficient above all on the assumption that electrons and holes have the same relaxation time. At 900 K they hold only for a perfect crystal, since a real one's defects can outnumber so few carriers. At 300 and 600 K so few carriers cross the gap that they aren't given.", "The values without an axis are for grains of all orientations side by side. It can conduct under 5% as well along b as it does at best, so the coefficient there is of little use."]}, "run_times": {"this_property": ["r²SCAN+SOC single point with band energies, 3 runs (16 atoms, 24 k-points): from 20 s (bands at 30 k-points) to 3.0 min (bands at 117 k-points) on 16 vCPUs, summing to 3.9 min.", "r²SCAN+SOC single point with band energies (16 atoms, 24 k-points, bands at 176 k-points): 5.5 min on 16 vCPUs (Intel Xeon).", "BoltzTraP2, band interpolation and Boltzmann transport, 3 runs (16 atoms, 32 bands): from 38 s to 42 s (both of those: 286 irreducible k-points) on 4 vCPUs (Intel Xeon), summing to 2.0 min.", "BoltzTraP2, band interpolation and search for valleys (16 atoms, 32 bands, 116 irreducible k-points): 3 s on 4 vCPUs (Intel Xeon).", "Together these used 2.6 vCPU-hours."]}}